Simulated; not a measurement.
{"material": "amorphous SiO₂/largely crystalline HfO₂ with an oxide layer of 75% Gd and 25% Be", "family": "dipole layers between amorphous silica and largely crystalline hafnia", "design": {"dopant": "Be", "codopant": "Gd", "share": 75}, "added_cations_1e14_per_cm2": {"Be": 1.81, "Gd": 5.44}, "method": "Learned potentials made this structure. NEP89 quenched the two films, and PET-MAD relaxed them, and then, with every mass set to 25 u, melted the middle of the stack at 5000 K, held it at 3200 K for 4.5 ps, cooled it to 1400 K in 9 ps and then to 100 K, and relaxed it. r²SCAN in VASP at 420 eV (PAW, Γ point, dipole correction) then relaxed it for up to 12 steps, towards 0.12 eV/Å. Atoms tagged 0 stayed where the potentials put them, and those tagged 2 moved as one body. A threshold shift is the vacuum step of a blank, which is the same stack with a layer of HfO₂, less this stack's. The learned potential is poor for open 4f shells, so it melted Y in place of Gd, and only the DFT relaxation tells the two apart. There Gd is trivalent, with its 4f electrons held in the core, so their levels are left out of the gap. Our DFT code has no PAW file of Eu, Gd or Yb with 4f in the core, so VASP calculated these cells. The undoped ones are our DFT code's.", "check_against_measurements": "This method missed its check: for six elements, differences between mean shifts were 0.32 V off, where 0.25 was allowed and predicting no change gives 0.44. That supports a large change's direction, and not its size. The other quantities are unchecked. No measured shift was compared for Be. Measured with Gd alone, in other stacks: about −0.35 V from a cap of unknown dose, though +0.11 V without the gate's silicon overlayer (Caraveo-Frescas et al., Applied Physics Letters, 2012).", "limits": "There is no silicon channel, gate metal or fixed charge, and the layer was put at the interface by hand. The potentials have no explicit long-range electrostatics. PET-MAD's energies favour large dipoles more than r²SCAN's do, so it probably exaggerates differences between layers. The slab's free faces can set its gap. The melt's height is fixed by an assumed volume for each oxide, which the added thickness mostly repeats.", "note": "This is one small glass. Its step scatters from glass to glass by 0.6 to 1.2 V, depending on the layer, so only the mean of many is a prediction. A state's shares are of its weight inside VASP's PAW spheres, and another division would give other shares.", "zero_of_the_shifts": "The blank only adds HfO₂ to HfO₂, which should shift nothing, yet its vacuum step lies 0.26 ± 0.05 V from that of the stack with no layer, for an unknown cause. So the zero of these shifts is unsure by about that much, and those from the blank were mostly more negative than the measured ones.", "threshold_shift_of_all_cells_V": {"mean": -0.339, "standard_error": 0.062, "cells": 125, "mean_from_the_stack_with_no_layer": -0.072}, "r2SCAN": {"vacuum_step_hafnia_less_silica_eV": -0.689, "slab_gap_eV": 4.45, "highest_filled_state_shares": {"O": 0.94, "Si": 0.0, "Hf": 0.06, "Be": 0.0, "Gd": 0.0}, "lowest_empty_state_shares": {"O": 0.14, "Si": 0.0, "Hf": 0.82, "Be": 0.0, "Gd": 0.04}, "threshold_shift_V": -1.141, "largest_force_left_eV_per_angstrom": 0.453, "dopants": {"Be": {"effective_coordination_number": 2.95, "oxygen_bond_angstrom": 1.568, "share_of_its_oxygens_on_Si": 0.8, "share_of_its_oxygens_on_Hf": 0.2}, "Gd": {"effective_coordination_number": 5.19, "oxygen_bond_angstrom": 2.288, "share_of_its_oxygens_on_Si": 0.3, "share_of_its_oxygens_on_Hf": 0.74}}, "Si_O_Si_bridges": 42, "oxygens_on_one_Si": 12, "O_O_bonds": 0}, "structure_from_the_learned_potentials": {"cell_angstrom": [10.5, 10.5, 29.0], "elements": "O O Si O O Si O O O O Si Si O Si O O Si Si Si O Si O O O Si Si O O O O Si Si O O O O Si O O O O O Si O Si Si O Si O O O O Si O O O O O O O O Si O Si Si Si O O Si O O O O O Hf O O O O O O Hf Hf Hf Hf O Hf Hf O O O O O O O Hf O Hf O O O O O O Hf O Hf Hf O O Hf O Hf O O O O O Hf Hf Hf O O Hf O O O Hf O O O Hf Hf O O Hf O O O O Hf Hf O O O O O Be Gd Gd Gd O O O Be Gd O Gd O O Gd O O", "tags": "1001110011011110011100101001010001101000000101000011000101100111111101012112212121111221111122222121122112221122212211111111222211122122121122221111111111111111111", "positions_angstrom": [[9.315, 7.633, 11.645], [4.109, 6.675, 7.504], [1.584, 4.051, 8.028], [9.886, 10.104, 12.488], [7.516, 6.013, 11.034], [0.102, 3.892, 10.636], [2.352, 7.379, 5.751], [8.678, 5.124, 7.644], [2.595, 1.633, 9.892], [9.231, 3.493, 9.782], [1.629, 8.667, 6.472], [8.822, 6.143, 12.03], [0.632, 9.162, 10.426], [1.986, 8.56, 9.718], [5.377, 9.986, 12.126], [1.655, 8.47, 8.098], [7.398, 9.168, 8.56], [3.462, 7.726, 16.276], [6.303, 0.136, 10.965], [3.218, 3.298, 11.79], [3.836, 0.393, 6.329], [2.869, 3.189, 7.56], [3.768, 4.777, 13.844], [0.127, 3.354, 7.863], [4.367, 4.124, 12.538], [7.943, 5.652, 6.28], [7.91, 9.407, 5.46], [10.001, 5.026, 11.657], [6.96, 10.434, 7.64], [2.405, 7.381, 10.723], [5.672, 6.67, 7.924], [6.789, 10.482, 6.02], [5.194, 10.15, 5.779], [3.245, 9.598, 9.853], [2.136, 7.468, 15.44], [5.534, 3.272, 6.686], [10.447, 8.768, 11.855], [0.074, 8.82, 5.984], [6.182, 8.06, 8.62], [6.534, 6.389, 6.593], [7.602, 4.289, 5.408], [2.514, 9.981, 6.077], [3.943, 3.288, 6.33], [5.203, 0.921, 10.078], [9.007, 8.393, 6.186], [3.935, 10.198, 12.894], [3.984, 0.674, 7.935], [2.973, 6.073, 6.498], [8.116, 2.613, 7.311], [3.692, 1.853, 5.575], [8.034, 2.835, 13.43], [1.36, 4.352, 9.666], [9.042, 3.619, 8.159], [3.614, 4.779, 5.676], [7.008, 1.477, 5.375], [5.008, 5.196, 11.476], [8.846, 6.849, 5.634], [0.728, 2.608, 11.51], [8.461, 6.056, 13.624], [8.65, 8.45, 7.785], [5.913, 5.393, 8.892], [3.738, 0.571, 9.477], [7.232, 1.195, 11.752], [6.994, 2.736, 12.173], [2.286, 2.057, 11.42], [6.302, 5.095, 10.492], [3.99, 9.266, 16.248], [6.848, 3.576, 10.793], [7.038, 2.917, 6.145], [7.35, 9.73, 10.092], [1.665, 5.462, 7.249], [2.761, 0.753, 12.306], [0.474, 6.017, 23.618], [6.85, 3.285, 16.143], [2.656, 4.105, 19.467], [8.114, 7.758, 21.61], [5.394, 0.763, 21.805], [1.902, 2.314, 15.729], [8.158, 2.506, 23.564], [3.979, 9.578, 19.949], [0.468, 2.517, 23.624], [3.221, 0.832, 16.067], [2.263, 7.66, 19.59], [10.455, 5.765, 17.922], [5.035, 6.037, 18.178], [0.467, 9.519, 23.625], [6.866, 4.257, 23.191], [7.994, 8.038, 19.397], [1.458, 9.584, 19.6], [3.917, 2.53, 20.036], [6.865, 2.382, 19.326], [6.308, 7.545, 18.4], [8.114, 4.255, 21.606], [8.158, 9.503, 23.57], [5.393, 4.262, 21.801], [1.616, 7.768, 23.196], [0.144, 0.765, 21.808], [2.688, 0.78, 19.508], [2.864, 7.774, 21.609], [1.498, 2.478, 19.105], [9.38, 6.136, 16.275], [8.114, 0.754, 21.612], [5.393, 7.766, 21.803], [9.282, 2.476, 20.088], [5.666, 2.718, 17.671], [0.141, 7.767, 21.809], [4.278, 2.513, 22.091], [6.864, 7.758, 23.194], [1.353, 4.458, 17.251], [6.506, 4.704, 18.428], [1.614, 0.767, 23.199], [8.163, 6.002, 23.565], [9.529, 2.512, 22.093], [4.47, 2.423, 15.928], [5.717, 2.511, 23.618], [2.91, 9.519, 23.569], [6.384, 0.826, 17.166], [9.419, 3.927, 17.946], [8.129, 4.065, 19.478], [0.072, 9.593, 18.053], [0.396, 2.427, 17.213], [1.511, 0.41, 17.346], [3.423, 7.603, 17.973], [8.165, 0.843, 19.442], [2.865, 4.265, 21.605], [2.915, 6.018, 23.56], [2.912, 2.52, 23.567], [9.531, 6.011, 22.092], [4.315, 0.441, 14.31], [8.756, 8.573, 17.592], [3.999, 4.193, 17.877], [9.527, 9.514, 22.096], [6.863, 0.758, 23.196], [9.414, 9.523, 19.906], [5.721, 6.011, 23.615], [4.282, 6.014, 22.087], [8.981, 6.068, 19.614], [0.143, 4.262, 21.807], [4.01, 6.0, 19.93], [0.727, 7.662, 18.124], [1.619, 4.265, 23.194], [4.277, 9.515, 22.094], [5.716, 9.51, 23.622], [2.864, 0.772, 21.612], [0.029, 9.172, 15.266], [9.53, 0.904, 17.928], [4.521, 6.45, 16.188], [1.138, 8.27, 14.546], [5.289, 9.625, 18.177], [6.359, 1.37, 14.942], [8.658, 8.123, 15.414], [3.352, 8.738, 13.037], [5.555, 2.996, 12.958], [0.996, 8.044, 12.96], [2.429, 7.865, 12.196], [3.119, 4.237, 15.754], [6.911, 9.753, 19.616], [8.524, 4.282, 15.188], [9.789, 2.54, 15.547], [3.977, 0.992, 17.969], [9.623, 0.698, 14.205], [1.406, 5.768, 19.63], [7.856, 10.209, 14.832]]}, "structure_after_r2SCAN": {"cell_angstrom": [10.5, 10.5, 29.0], "elements": "O O Si O O Si O O O O Si Si O Si O O Si Si Si O Si O O O Si Si O O O O Si Si O O O O Si O O O O O Si O Si Si O Si O O O O Si O O O O O O O O Si O Si Si Si O O Si O O O O O Hf O O O O O O Hf Hf Hf Hf O Hf Hf O O O O O O O Hf O Hf O O O O O O Hf O Hf Hf O O Hf O Hf O O O O O Hf Hf Hf O O Hf O O O Hf O O O Hf Hf O O Hf O O O O Hf Hf O O O O O Be Gd Gd Gd O O O Be Gd O Gd O O Gd O O", "tags": "1001110011011110011100101001010001101000000101000011000101100111111101012112212121111221111122222121122112221122212211111111222211122122121122221111111111111111111", "positions_angstrom": [[9.549, 7.511, 11.158], [4.109, 6.675, 7.504], [1.584, 4.051, 8.028], [9.622, 9.747, 12.598], [7.591, 5.956, 10.914], [0.107, 3.862, 10.633], [2.352, 7.379, 5.751], [8.678, 5.124, 7.644], [2.539, 1.568, 9.858], [9.24, 3.455, 9.782], [1.629, 8.667, 6.472], [8.909, 6.188, 11.85], [0.738, 9.358, 10.459], [2.011, 8.603, 9.71], [5.385, 9.881, 12.026], [1.655, 8.47, 8.098], [7.398, 9.168, 8.56], [3.413, 7.92, 15.911], [6.307, 0.137, 10.942], [3.223, 3.281, 11.651], [3.836, 0.393, 6.329], [2.869, 3.189, 7.56], [3.652, 5.072, 13.488], [0.127, 3.354, 7.863], [4.317, 4.242, 12.343], [7.943, 5.652, 6.28], [7.91, 9.407, 5.46], [10.029, 4.962, 11.676], [6.96, 10.434, 7.64], [2.356, 7.395, 10.703], [5.672, 6.67, 7.924], [6.789, 10.482, 6.02], [5.194, 10.15, 5.779], [3.325, 9.568, 9.833], [2.12, 7.336, 15.182], [5.534, 3.272, 6.686], [10.466, 8.7, 11.748], [0.074, 8.82, 5.984], [6.182, 8.06, 8.62], [6.534, 6.389, 6.593], [7.602, 4.289, 5.408], [2.514, 9.981, 6.077], [3.943, 3.288, 6.33], [5.194, 0.962, 10.096], [9.007, 8.393, 6.186], [3.984, 10.202, 12.847], [3.984, 0.674, 7.935], [2.973, 6.073, 6.498], [8.116, 2.613, 7.311], [3.692, 1.853, 5.575], [8.036, 3.096, 13.151], [1.368, 4.307, 9.675], [9.042, 3.619, 8.159], [3.614, 4.779, 5.676], [7.008, 1.477, 5.375], [5.02, 5.272, 11.312], [8.846, 6.849, 5.634], [0.7, 2.544, 11.531], [8.508, 6.408, 13.404], [8.65, 8.45, 7.785], [5.913, 5.393, 8.892], [3.747, 0.565, 9.47], [7.193, 1.239, 11.762], [6.915, 2.829, 12.01], [2.286, 2.025, 11.382], [6.338, 5.101, 10.408], [3.657, 9.52, 15.859], [6.786, 3.543, 10.58], [7.038, 2.917, 6.145], [7.384, 9.76, 10.083], [1.665, 5.462, 7.249], [2.752, 0.738, 12.281], [0.404, 6.334, 23.098], [6.753, 3.638, 16.006], [2.541, 4.474, 19.001], [8.045, 8.075, 21.089], [5.324, 1.08, 21.284], [1.832, 2.63, 15.283], [8.089, 2.823, 23.044], [3.85, 9.838, 19.488], [0.399, 2.834, 23.103], [3.141, 1.16, 15.68], [2.154, 8.037, 19.145], [10.385, 6.092, 17.58], [5.003, 6.348, 17.81], [0.397, 9.837, 23.104], [6.797, 4.574, 22.671], [8.0, 8.357, 18.901], [1.374, 9.93, 19.058], [3.942, 2.891, 19.462], [6.767, 2.717, 19.07], [6.302, 7.803, 17.999], [8.045, 4.572, 21.086], [8.089, 9.82, 23.05], [5.324, 4.58, 21.281], [1.547, 8.085, 22.675], [0.074, 1.082, 21.287], [2.55, 1.086, 19.024], [2.795, 8.091, 21.088], [1.432, 2.792, 18.733], [9.372, 6.551, 15.954], [8.045, 1.072, 21.091], [5.324, 8.083, 21.283], [9.206, 2.754, 19.553], [5.439, 3.025, 17.558], [0.072, 8.084, 21.288], [4.209, 2.83, 21.57], [6.795, 8.075, 22.674], [1.278, 4.707, 16.983], [6.359, 4.975, 18.187], [1.545, 1.084, 22.678], [8.094, 6.319, 23.044], [9.46, 2.829, 21.573], [4.404, 2.716, 15.659], [5.648, 2.828, 23.098], [2.84, 9.836, 23.049], [6.45, 1.147, 17.106], [9.293, 4.261, 17.402], [8.066, 4.339, 19.024], [0.002, 9.91, 17.446], [0.317, 2.707, 16.813], [1.458, 0.831, 16.956], [3.369, 7.829, 17.586], [7.997, 1.116, 18.862], [2.796, 4.583, 21.085], [2.845, 6.335, 23.039], [2.842, 2.838, 23.047], [9.462, 6.329, 21.572], [4.467, 0.615, 14.112], [8.636, 8.989, 17.082], [3.905, 4.578, 17.461], [9.458, 9.832, 21.576], [6.794, 1.075, 22.676], [9.338, 9.863, 19.398], [5.652, 6.328, 23.095], [4.212, 6.331, 21.567], [8.954, 6.353, 19.183], [0.074, 4.579, 21.287], [3.944, 6.294, 19.497], [0.605, 7.982, 17.753], [1.55, 4.582, 22.673], [4.208, 9.832, 21.574], [5.647, 9.828, 23.102], [2.795, 1.089, 21.092], [0.277, 9.322, 15.262], [9.475, 1.218, 17.444], [4.598, 6.786, 15.807], [1.167, 8.297, 14.455], [5.212, 9.842, 17.798], [6.422, 1.743, 14.885], [8.751, 8.571, 14.84], [3.328, 8.77, 13.026], [5.522, 3.157, 12.822], [0.971, 8.011, 12.891], [2.435, 7.841, 12.184], [2.974, 4.577, 15.419], [6.832, 9.979, 19.251], [8.469, 4.654, 15.072], [9.753, 2.85, 15.122], [3.914, 1.238, 17.55], [9.498, 1.321, 13.454], [1.342, 6.118, 19.22], [8.031, 10.748, 14.551]]}, "run_times": ["melt and quench of 2 cells with the learned potential PET-MAD, 64 runs (163 atoms): 2,070 to 7,181 s each on 4 vCPUs (AMD EPYC, Intel Xeon).", "r²SCAN relaxation in VASP, 127 runs (163 atoms): 736 to 7,932 s each on 16 vCPUs (AMD EPYC, Intel Xeon).", "HSE06 single point in VASP, 4 runs (163 atoms): 1,262 to 3,246 s each on 16 vCPUs (AMD EPYC)."]}